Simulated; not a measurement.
{"series": "Na on Sr's site in different crystals", "what_changes": "the host, in order of its band gap", "about": "These values are gathered from the members' own records, and the series may have further members that aren't given here. A pair of members is compared in the methods that have both. The methods disagree on it if two put it in opposite orders, each by more than any stated margin, and it's otherwise too close to tell if one is within that margin. Signs are counted likewise. A percentage is null where the mean size is within the margin. Agreement between methods doesn't show that they're right.", "quantities": [{"quantity": "the donor level, at which it stops being positive, in eV below the conduction-band bottom", "methods_and_checks": ["Each member is one guest atom in a supercell at one k-point, corrected for the cell's size, and usually by a larger cell in r²SCAN, which in narrow gaps has four. With VASP its structures were searched for in PBEsol and relaxed in r²SCAN, with rVV10 where that is named. The hybrids HSE06 and DD-RSH-CAM, in our DFT code, start mainly from those and from each other's, and r²SCAN's levels are set against HSE06's band edges, so the three aren't independent. Spin–orbit coupling is left out. Where an element has several sites, members may be on different ones. A value that isn't settled is left out, and the members' own records have further doubts. On 104 measured levels r²SCAN was 14% of the gap off on average, which passed our mark. It missed on 3d metals on a site and in Ge. On 105 measured levels HSE06 was 13% of the gap off on average, which passed our mark. It missed on 3d metals on a site, on interstitials and in Ge. On 98 measured levels DD-RSH-CAM was 16% of the gap off on average, which passed our mark. It missed on 3d metals on a site, on interstitials, in Ge, on single acceptors, on interstitial hydrogen and on 3d metals. The tests of the method as it's run here weren't blind: the calculation, and our rules for which values count, were refined after results on those cases had been seen, though nothing was fitted to them. In earlier blind tests against measurement, all three passed our mark on hydrogen and missed it on single donors, and r²SCAN passed it on 3d metals and missed it on single acceptors. A level in the gap is never negative, so the tally of signs says nothing here."], "members": [{"member": "SrTiO3 (Pm-3m)", "note": "It is (+1/−1) in each method. The host is probably unstable at 0 K.", "r²SCAN": 2.87, "HSE06": 2.7, "DD-RSH-CAM": 3.12}, {"member": "SrBi2Ta2O9 (Cmc2_1)", "note": "It is (+1/−1) in HSE06 and DD-RSH-CAM. It rests on an O–O bond that is hardly bound to the guest, if at all, in HSE06 and DD-RSH-CAM. It isn't settled in r²SCAN."}]}, {"quantity": "the acceptor level, at which it turns negative, in eV above the valence-band top", "methods_and_checks": ["Each member is one guest atom in a supercell at one k-point, corrected for the cell's size, and usually by a larger cell in r²SCAN, which in narrow gaps has four. With VASP its structures were searched for in PBEsol and relaxed in r²SCAN, with rVV10 where that is named. The hybrids HSE06 and DD-RSH-CAM, in our DFT code, start mainly from those and from each other's, and r²SCAN's levels are set against HSE06's band edges, so the three aren't independent. Spin–orbit coupling is left out. Where an element has several sites, members may be on different ones. A value that isn't settled is left out, and the members' own records have further doubts. On 104 measured levels r²SCAN was 14% of the gap off on average, which passed our mark. It missed on 3d metals on a site and in Ge. On 105 measured levels HSE06 was 13% of the gap off on average, which passed our mark. It missed on 3d metals on a site, on interstitials and in Ge. On 98 measured levels DD-RSH-CAM was 16% of the gap off on average, which passed our mark. It missed on 3d metals on a site, on interstitials, in Ge, on single acceptors, on interstitial hydrogen and on 3d metals. The tests of the method as it's run here weren't blind: the calculation, and our rules for which values count, were refined after results on those cases had been seen, though nothing was fitted to them. In earlier blind tests against measurement, all three passed our mark on hydrogen and missed it on single donors, and r²SCAN passed it on 3d metals and missed it on single acceptors. A level in the gap is never negative, so the tally of signs says nothing here."], "members": [{"member": "SrTiO3 (Pm-3m)", "note": "It is (+1/−1) in each method. The host is probably unstable at 0 K.", "r²SCAN": 0.46, "HSE06": 0.63, "DD-RSH-CAM": 1.15}, {"member": "SrBi2Ta2O9 (Cmc2_1)", "note": "It is (+1/−1) in HSE06 and DD-RSH-CAM. It rests on a trapped carrier's orbital in r²SCAN. It rests on an O–O bond that is hardly bound to the guest, if at all, in HSE06 and DD-RSH-CAM.", "r²SCAN": 0.77}]}, {"quantity": "formation energy from the elements at 0 K, with the Fermi level in mid-gap, in eV", "methods_and_checks": ["The guest comes from its element at 0 K, and any atom that it replaces returns to its own, so no compound limits their chemical potentials. The Fermi level is in the middle of HSE06's gap, and each method has its own lowest charge there. The elements have r²SCAN's structures and magnetic orders in each method, but for weak moments and moves worth under 0.05 eV, and any change that r²SCAN found in a larger supercell is added in each. Unless it's noted otherwise, the r²SCAN and rev-vdW-DF2 values are VASP's, shifted by our DFT code's difference from it on single points in r²SCAN. The HSE06 value comes from the same code and supercells as its levels, with no dispersion forces. The rev-vdW-DF2 value comes from single points in VASP on r²SCAN's structures and spins, at each charge within 0.5 eV of the lowest in r²SCAN. HSE06's and rev-vdW-DF2's formation energies haven't been checked against measurements."], "members": [{"member": "SrTiO3 (Pm-3m)", "note": "The host is probably unstable at 0 K.", "r²SCAN": 3.87, "HSE06": 3.77, "rev-vdW-DF2": 3.77}, {"member": "SrBi2Ta2O9 (Cmc2_1)", "r²SCAN": 3.75, "HSE06": 3.61, "rev-vdW-DF2": 3.71}], "agreement": {"margin": 0.1, "all methods": {"on_each_member's_sign": {"agree": 2, "disagree": 0}, "on_each_pair's_order": {"agree": 0, "disagree": 0, "too_close_to_tell": 1}}, "HSE06 against r²SCAN": {"on_each_member's_sign": {"agree": 2, "disagree": 0}, "on_each_pair's_order": {"agree": 1, "disagree": 0}, "mean_difference": -0.12, "mean_absolute_difference_as_percent_of_the_mean_size": 3.1, "mean_absolute_difference_in_changes_between_members_as_percent_of_their_mean_size": 33.3}, "rev-vdW-DF2 against r²SCAN": {"on_each_member's_sign": {"agree": 2, "disagree": 0}, "on_each_pair's_order": {"agree": 0, "disagree": 0, "too_close_to_tell": 1}, "mean_difference": -0.07, "mean_absolute_difference_as_percent_of_the_mean_size": 1.8, "mean_absolute_difference_in_changes_between_members_as_percent_of_their_mean_size": 50.0}}}]}